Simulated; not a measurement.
{"material": "amorphous SiO₂/largely crystalline HfO₂ with an oxide layer of 50% Al and 50% La", "family": "dipole layers between amorphous silica and largely crystalline hafnia", "design": {"dopant": "Al", "codopant": "La", "share": 50}, "added_cations_1e14_per_cm2": {"Al": 3.63, "La": 3.63}, "method": "Learned potentials made this structure. NEP89 quenched the two films, and PET-MAD relaxed them, and then, with every mass set to 25 u, melted the middle of the stack at 5000 K, held it at 3200 K for 4.5 ps, cooled it to 1400 K in 9 ps and then to 100 K, and relaxed it. r²SCAN at 500 eV (PAW, Γ point, dipole correction) then relaxed it for up to 12 steps, towards 0.12 eV/Å. Atoms tagged 0 stayed where the potentials put them, and those tagged 2 moved as one body. The undoped stacks' and crystalline oxides' values were calculated beforehand in the DFT code, with the same PAW files. A threshold shift is the vacuum step of a blank, which is the same stack with a layer of HfO₂, less this stack's.", "check_against_measurements": "This method missed its check: for six elements, differences between mean shifts were 0.32 V off, where 0.25 was allowed and predicting no change gives 0.44. That supports a large change's direction, and not its size. The other quantities are unchecked. Measured with Al alone, in other stacks: +40 mV for each 10¹⁴/cm² (Suarez-Segovia et al., IEEE Electron Device Letters), and +0.12 V for 0.56 nm of its oxide (Zheng et al., IEEE Transactions on Electron Devices, 2022).", "limits": "There is no silicon channel, gate metal or fixed charge, and the layer was put at the interface by hand. The potentials have no explicit long-range electrostatics. PET-MAD's energies favour large dipoles more than r²SCAN's do, so it probably exaggerates differences between layers. The slab's free faces can set its gap. The melt's height is fixed by an assumed volume for each oxide, which the added thickness mostly repeats.", "note": "This is one small glass. Its step scatters from glass to glass by 0.6 to 1.2 V, depending on the layer, so only the mean of many is a prediction. A state's shares are as the DFT code divides it among the atoms, and another division would give other shares.", "zero_of_the_shifts": "The blank only adds HfO₂ to HfO₂, which should shift nothing, yet its vacuum step lies 0.26 ± 0.05 V from that of the stack with no layer, for an unknown cause. So the zero of these shifts is unsure by about that much, and those from the blank were mostly more negative than the measured ones.", "threshold_shift_of_all_cells_V": {"mean": -0.405, "standard_error": 0.08, "cells": 128, "mean_from_the_stack_with_no_layer": -0.14}, "r2SCAN": {"vacuum_step_hafnia_less_silica_eV": -1.559, "slab_gap_eV": 4.025, "highest_filled_state_shares": {"O": 0.95, "Si": 0.01, "Hf": 0.01, "La": 0.01, "Al": 0.03}, "lowest_empty_state_shares": {"O": 0.4, "Si": 0.0, "Hf": 0.6, "La": 0.0, "Al": 0.0}, "threshold_shift_V": 0.791, "largest_force_left_eV_per_angstrom": 0.096, "dopants": {"Al": {"effective_coordination_number": 4.07, "oxygen_bond_angstrom": 1.775, "share_of_its_oxygens_on_Si": 0.2, "share_of_its_oxygens_on_Hf": 0.8}, "La": {"effective_coordination_number": 6.41, "oxygen_bond_angstrom": 2.506, "share_of_its_oxygens_on_Si": 0.05, "share_of_its_oxygens_on_Hf": 0.95}}, "Si_O_Si_bridges": 46, "oxygens_on_one_Si": 4, "O_O_bonds": 0}, "structure_from_the_learned_potentials": {"cell_angstrom": [10.5, 10.5, 29.0], "elements": "O Si Si O O Si Si O O Si O O O O O O Si Si O O O O O Si O O O O O Si O O Si Si Si O O O O O Si O Si O O Si O Si O O O O O O Si Si Si O Si O Si O O O O O Si Si Si O O O O O Hf O O O O O Hf O Hf O Hf O O O O Hf O O O O O Hf O Hf Hf O Hf O O Hf Hf O O O O Hf O O Hf O O Hf Hf O Hf Hf O Hf Hf O O O Hf O O O O Hf O Hf O O Hf Hf O O O O O O O La O Al La La O O O O O O O O Al Al O O La Al", "tags": "10001001011011011111001100001111101001110010110010011001110010110010011122221221212122121122222112222121121211221221121211111121211221122211111111111111111111111111", "positions_angstrom": [[9.963, 3.438, 12.762], [0.858, 0.258, 6.497], [0.683, 7.931, 6.15], [0.767, 7.976, 7.78], [5.723, 3.345, 18.286], [5.648, 7.048, 6.404], [1.409, 3.101, 6.562], [2.146, 7.62, 12.547], [6.904, 7.275, 5.352], [2.544, 1.376, 12.125], [10.47, 9.02, 12.051], [8.52, 2.298, 8.025], [5.326, 1.478, 16.512], [4.051, 1.6, 12.626], [2.857, 6.079, 7.869], [2.213, 10.3, 12.334], [2.417, 6.048, 12.157], [5.169, 0.542, 13.053], [8.369, 7.796, 11.08], [1.859, 8.884, 10.15], [10.346, 3.455, 6.304], [1.143, 9.414, 5.616], [1.697, 2.298, 13.128], [9.272, 9.117, 10.967], [4.306, 6.373, 5.748], [8.108, 4.556, 6.803], [7.948, 8.412, 7.436], [8.141, 2.042, 5.552], [8.282, 10.365, 11.209], [7.692, 2.637, 9.37], [9.33, 5.405, 11.303], [0.708, 3.738, 10.433], [5.194, 6.419, 11.419], [8.178, 8.204, 5.816], [6.815, 0.05, 10.55], [1.36, 10.481, 8.02], [1.685, 6.778, 5.622], [2.381, 1.789, 10.556], [6.457, 9.414, 9.449], [4.049, 6.953, 14.632], [8.206, 0.493, 6.105], [6.148, 6.028, 7.552], [9.81, 3.87, 11.229], [6.993, 0.261, 7.2], [2.042, 6.078, 10.552], [1.574, 8.927, 11.769], [1.627, 2.932, 8.15], [8.802, 3.104, 6.628], [9.92, 9.363, 9.507], [5.395, 8.51, 7.133], [6.852, 3.969, 9.054], [8.719, 2.904, 10.57], [4.546, 6.507, 9.905], [9.749, 0.4, 6.62], [2.838, 5.842, 6.275], [2.009, 3.118, 9.695], [8.121, 6.265, 10.686], [6.676, 5.749, 11.229], [6.639, 9.308, 7.869], [1.596, 1.596, 5.929], [0.828, 3.565, 13.613], [2.412, 4.269, 5.99], [5.434, 7.739, 12.266], [6.694, 1.48, 9.827], [9.667, 7.594, 5.626], [8.064, 9.692, 5.111], [3.2, 5.728, 9.429], [0.899, 9.18, 8.871], [7.376, 5.182, 8.121], [8.282, 6.106, 9.074], [0.43, 3.536, 15.159], [3.297, 4.108, 9.628], [4.672, 6.605, 22.078], [4.342, 8.355, 23.889], [3.193, 10.105, 23.463], [7.151, 4.855, 23.843], [5.409, 5.604, 16.662], [9.595, 8.358, 23.886], [7.193, 10.108, 21.883], [0.821, 4.756, 20.291], [0.53, 1.355, 22.356], [8.051, 0.171, 15.72], [5.786, 4.854, 22.364], [8.654, 0.79, 18.991], [3.196, 3.105, 23.46], [1.898, 4.86, 23.839], [3.108, 2.659, 17.983], [7.199, 6.599, 21.881], [3.094, 5.102, 19.253], [10.341, 10.133, 19.255], [4.669, 3.105, 22.07], [4.668, 10.108, 22.078], [9.92, 6.609, 22.073], [1.897, 1.355, 23.829], [9.594, 4.86, 23.889], [3.059, 9.872, 20.13], [6.251, 1.523, 20.069], [8.449, 6.606, 23.466], [5.784, 1.357, 22.368], [9.592, 1.351, 23.884], [8.448, 3.106, 23.471], [6.522, 8.301, 15.11], [1.944, 3.109, 21.877], [1.848, 2.892, 19.688], [4.027, 4.415, 17.724], [7.2, 3.106, 21.885], [8.685, 4.962, 20.194], [9.92, 3.109, 22.081], [0.654, 1.293, 20.251], [1.966, 9.069, 16.772], [9.914, 10.105, 22.068], [7.153, 8.355, 23.835], [7.452, 5.066, 16.658], [1.944, 10.102, 21.876], [1.948, 6.605, 21.876], [7.179, 3.51, 19.771], [7.903, 6.88, 19.942], [4.338, 1.36, 23.889], [7.089, 10.064, 19.549], [3.196, 6.604, 23.464], [2.295, 7.359, 17.659], [4.732, 1.537, 18.539], [1.754, 6.666, 19.604], [6.733, 9.469, 17.622], [8.758, 8.724, 19.566], [0.783, 8.45, 20.234], [0.535, 4.859, 22.362], [0.666, 8.115, 15.568], [1.901, 8.357, 23.833], [10.407, 10.035, 17.255], [3.384, 1.472, 20.125], [8.447, 10.105, 23.465], [7.15, 1.36, 23.844], [6.08, 10.203, 15.748], [6.292, 8.202, 20.204], [4.34, 4.851, 23.884], [0.534, 8.359, 22.358], [5.782, 8.356, 22.364], [8.837, 6.069, 15.772], [3.94, 9.369, 16.544], [6.057, 4.977, 20.286], [7.354, 6.609, 18.091], [8.443, 3.896, 18.041], [3.43, 7.937, 19.893], [1.954, 10.138, 18.539], [4.968, 7.804, 18.006], [3.992, 5.582, 12.222], [5.157, 8.065, 13.947], [8.81, 8.478, 16.215], [0.818, 5.838, 16.032], [1.582, 5.033, 13.173], [5.744, 10.435, 11.704], [4.86, 10.094, 19.139], [5.054, 3.893, 14.624], [0.404, 3.197, 18.296], [2.952, 4.877, 16.131], [4.718, 9.811, 14.012], [7.527, 3.241, 15.724], [4.336, 5.355, 15.114], [9.984, 4.587, 18.992], [0.063, 6.147, 18.333], [6.224, 1.254, 14.056], [9.353, 1.968, 16.622], [5.989, 2.599, 15.184]]}, "structure_after_r2SCAN": {"cell_angstrom": [10.5, 10.5, 29.0], "elements": "O Si Si O O Si Si O O Si O O O O O O Si Si O O O O O Si O O O O O Si O O Si Si Si O O O O O Si O Si O O Si O Si O O O O O O Si Si Si O Si O Si O O O O O Si Si Si O O O O O Hf O O O O O Hf O Hf O Hf O O O O Hf O O O O O Hf O Hf Hf O Hf O O Hf Hf O O O O Hf O O Hf O O Hf Hf O Hf Hf O Hf Hf O O O Hf O O O O Hf O Hf O O Hf Hf O O O O O O O La O Al La La O O O O O O O O Al Al O O La Al", "tags": "10001001011011011111001100001111101001110010110010011001110010110010011122221221212122121122222112222121121211221221121211111121211221122211111111111111111111111111", "positions_angstrom": [[10.044, 3.5, 12.783], [0.858, 0.258, 6.497], [0.683, 7.931, 6.15], [0.767, 7.976, 7.78], [6.18, 3.725, 18.314], [5.648, 7.048, 6.404], [1.409, 3.101, 6.562], [2.17, 7.761, 12.54], [6.904, 7.275, 5.352], [2.626, 1.514, 12.149], [10.513, 9.189, 12.03], [8.52, 2.298, 8.025], [5.761, 1.828, 16.508], [4.131, 1.792, 12.649], [2.857, 6.079, 7.869], [2.294, 10.433, 12.337], [2.456, 6.204, 12.129], [5.31, 0.798, 13.06], [8.453, 7.821, 11.087], [1.879, 8.965, 10.149], [10.346, 3.455, 6.304], [1.143, 9.414, 5.616], [1.79, 2.439, 13.166], [9.301, 9.173, 10.957], [4.306, 6.373, 5.748], [8.108, 4.556, 6.803], [7.948, 8.412, 7.436], [8.141, 2.042, 5.552], [8.278, 10.39, 11.192], [7.716, 2.655, 9.378], [9.305, 5.412, 11.32], [0.698, 3.81, 10.403], [5.229, 6.587, 11.406], [8.178, 8.204, 5.816], [6.816, 0.084, 10.531], [1.36, 10.481, 8.02], [1.685, 6.778, 5.622], [2.409, 1.889, 10.583], [6.452, 9.424, 9.455], [4.361, 7.248, 14.64], [8.206, 0.493, 6.105], [6.148, 6.028, 7.552], [9.823, 3.895, 11.243], [6.993, 0.261, 7.2], [2.062, 6.185, 10.538], [1.618, 9.078, 11.764], [1.627, 2.932, 8.15], [8.802, 3.104, 6.628], [9.917, 9.382, 9.484], [5.395, 8.51, 7.133], [6.852, 3.969, 9.054], [8.736, 2.912, 10.593], [4.552, 6.614, 9.895], [9.749, 0.4, 6.62], [2.838, 5.842, 6.275], [2.011, 3.185, 9.688], [8.14, 6.306, 10.678], [6.677, 5.855, 11.215], [6.639, 9.308, 7.869], [1.596, 1.596, 5.929], [0.919, 3.729, 13.606], [2.412, 4.269, 5.99], [5.533, 7.93, 12.207], [6.711, 1.493, 9.78], [9.667, 7.594, 5.626], [8.064, 9.692, 5.111], [3.218, 5.799, 9.431], [0.899, 9.18, 8.871], [7.376, 5.182, 8.121], [8.288, 6.111, 9.068], [0.619, 3.79, 15.172], [3.295, 4.182, 9.645], [5.199, 6.986, 22.087], [4.869, 8.735, 23.898], [3.72, 10.486, 23.472], [7.678, 5.236, 23.852], [5.829, 5.916, 16.611], [10.122, 8.739, 23.895], [7.721, 10.489, 21.892], [1.319, 5.132, 20.292], [1.057, 1.736, 22.365], [8.393, 0.492, 15.684], [6.314, 5.235, 22.373], [9.134, 1.126, 18.95], [3.724, 3.486, 23.469], [2.426, 5.241, 23.848], [3.572, 3.004, 17.995], [7.726, 6.98, 21.89], [3.587, 5.492, 19.23], [10.83, 10.484, 19.243], [5.197, 3.486, 22.079], [5.195, 10.489, 22.087], [10.448, 6.99, 22.082], [2.424, 1.736, 23.838], [10.121, 5.241, 23.898], [3.56, 10.262, 20.134], [6.768, 1.887, 20.066], [8.977, 6.986, 23.475], [6.312, 1.738, 22.377], [10.119, 1.732, 23.893], [8.975, 3.487, 23.48], [6.86, 8.63, 15.013], [2.471, 3.49, 21.886], [2.319, 3.257, 19.685], [4.461, 4.751, 17.703], [7.727, 3.487, 21.894], [9.182, 5.322, 20.201], [10.447, 3.49, 22.09], [1.148, 1.645, 20.253], [2.417, 9.394, 16.77], [10.441, 10.486, 22.077], [7.68, 8.736, 23.844], [7.874, 5.384, 16.663], [2.471, 10.483, 21.885], [2.476, 6.986, 21.885], [7.662, 3.882, 19.779], [8.388, 7.226, 19.927], [4.866, 1.741, 23.898], [7.562, 10.413, 19.527], [3.723, 6.985, 23.473], [2.775, 7.707, 17.677], [5.219, 1.911, 18.542], [2.232, 7.041, 19.604], [7.177, 9.786, 17.601], [9.244, 9.069, 19.516], [1.267, 8.819, 20.246], [1.062, 5.24, 22.371], [1.084, 8.411, 15.619], [2.428, 8.738, 23.842], [10.885, 10.383, 17.242], [3.882, 1.846, 20.131], [8.975, 10.485, 23.474], [7.677, 1.74, 23.853], [6.4, 10.493, 15.723], [6.794, 8.562, 20.213], [4.868, 5.232, 23.892], [1.061, 8.74, 22.367], [6.309, 8.737, 22.373], [9.237, 6.406, 15.775], [4.413, 9.712, 16.589], [6.574, 5.371, 20.292], [7.779, 6.952, 18.086], [8.9, 4.257, 18.042], [3.91, 8.317, 19.925], [2.445, 10.471, 18.54], [5.422, 8.131, 18.065], [4.033, 5.781, 12.238], [5.444, 8.348, 13.907], [9.182, 8.815, 16.26], [1.213, 6.143, 16.008], [1.623, 5.188, 13.128], [5.767, 10.601, 11.707], [5.361, 10.466, 19.151], [5.433, 4.214, 14.548], [0.874, 3.567, 18.318], [3.351, 5.166, 16.124], [4.938, 10.073, 14.05], [7.875, 3.572, 15.712], [4.719, 5.658, 15.092], [10.464, 4.953, 18.997], [0.51, 6.52, 18.339], [6.424, 1.538, 13.986], [9.696, 2.249, 16.621], [6.36, 2.916, 15.12]]}, "run_times": ["melt and quench of 2 cells with the learned potential PET-MAD, 64 runs (164 atoms): 2,289 to 4,539 s each on 4 vCPUs (AMD EPYC, Intel Xeon).", "r²SCAN relaxation, 128 runs (164 atoms): 127 to 995 s each on 16 vCPUs (AMD EPYC, Intel Xeon).", "HSE06 single point, 4 runs (164 atoms): 463 to 758 s each on 16 vCPUs (AMD EPYC)."]}